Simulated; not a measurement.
{"formula": "La4AmN5", "space_group": "I4", "property": "band gap", "method": {"name": "HSE06, without phonons or spin–orbit coupling", "program": "our DFT code", "known_error": "We have no test on such magnets, and in our tests on four magnetic dioxides of actinides HSE06 missed the measured gap by 0.3 eV on average."}, "notes": ["Whether the gap is direct is judged in the zone of the magnetic cell, which is twice as large as the crystal's primitive cell and folds its bands.", "With americium this gap may depend on the code: in our one test, of its diiodide, VASP's was 0.4 eV narrower than our DFT code's.", "HSE06 with spin–orbit coupling isn't set up here for magnets.", "Spin–orbit coupling, which is left out, splits a partly filled f shell, and may change this gap markedly.", "The remaining notes are on the crystal's structure and ground state.", "Nearly all the compounds of Am from which the hull is built are copies of like elements' compounds, so a missing competing phase is likelier than usual.", "A partly filled 5f shell has several states in r²SCAN, and a calculation can end in one that is up to 0.1 eV per atom above the lowest, with another gap and another ranking of the magnetic orders. In our tests, r²SCAN's volumes for metals with moments on americium ran from 4 to 15% too large. In our tests against measurement, r²SCAN bound trivalent americium too weakly, by about 0.8 eV for each Am atom, and tetravalent by 0.4. So it can make americium divalent where it really isn't.", "The ground state's moments on americium are the spins alone, without the orbital moments that spin–orbit coupling brings. In trivalent americium, the usual kind, the orbital moment cancels the spin, so americium may really have no moment.", "DFT can miss strong correlation in the 5f bands of americium, so the real states at the Fermi level may be quite different.", "r²SCAN can give a metal moments that are too large, or that the real one lacks, and can choose the wrong order."], "caution": "The crystal's structure or ground state is in some doubt; see the notes after the results.", "values": {"band_gap_eV": 0.62, "gap_type": "indirect", "least_direct_gap_eV": 0.66, "band_gap_with_spin_orbit_eV": null}, "structure": {"cell": {"a": 8.173, "c": 5.444}, "sites": [["La", "8c", 0.1008, 0.2982, 0], ["Am", "2a", 0, 0, 0.4966], ["N", "2a", 0, 0, 0.0747], ["N", "8c", 0.0956, 0.292, 0.5372]], "relaxed_in": "r²SCAN", "starting_structure": "a guess, made by putting other elements into another crystal's structure, with its cell estimated from like compounds, by learned potentials and a fit to DFT's volumes"}, "ground_state": {"method": "r²SCAN", "program": "our DFT code", "energy_above_hull_meV_per_atom": 35, "band_gap_eV": 0.0, "band_gap_with_spin_orbit_eV": 0.0, "magnetic_order": "antiferromagnetic", "kind_of_order_is_decided_in_this_method": false}, "notes_on_the_results": {"notes": ["The structure was relaxed as a metal's, since r²SCAN leaves it no gap.", "The remaining notes are on the crystal's structure and ground state.", "The magnetic order is undecided, since the lowest states are too close to rank with confidence.", "In its magnetic order, a distortion strains the crystal by up to 0.9% and shifts atoms by up to 0.05 Å, which is averaged out in the structure that is given.", "The ground state's bands, in r²SCAN, touch or overlap only slightly, and that functional can close a real gap.", "Spin–orbit coupling takes the ground state's density of states at the Fermi level from 0.09 to 0.20 per eV per atom."]}, "run_times": {"this_property": ["Our DFT code, HSE06 single point with band energies, 2 runs (20 atoms, 50 k-points, spin-polarised): 41 min (bands at 7 k-points) and 79 min (bands at 5 k-points) on 16 vCPUs (Intel Xeon).", "Our DFT code, HSE06 single point with band energies (20 atoms, 50 k-points, bands at 7 k-points, spin-polarised): 18 min on 32 vCPUs (Intel Xeon).", "Our DFT code, PBEsol+U single point, 2 runs (20 atoms, 9 k-points, spin-polarised): 21 to 38 s each on 4 vCPUs (Intel Xeon).", "Our DFT code, PBEsol+U single point (20 atoms, 9 k-points, spin-polarised): 31 s on 16 vCPUs (Intel Xeon).", "Our DFT code, PBEsol+U search for the lowest filling of the orbitals (20 atoms, 9 k-points, spin-polarised, light settings): 90 s on 4 vCPUs (Intel Xeon).", "Together these used 42 vCPU-hours."]}}